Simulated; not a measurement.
{"formula": "Na4BaBi2", "space_group": "R-3m", "property": "spin–orbit splittings at the band edges", "method": {"name": "r²SCAN with spin–orbit coupling", "program": "dft", "known_error": "In our tests on 11 semiconductors with no atom heavier than tellurium, r²SCAN's split-off energies were typically 5% under the measured ones (in Carrier and Wei, arXiv:cond-mat/0403409), while its gaps are usually too narrow, and its spin splittings have had only one test against measurement (Sakano et al., arXiv:1205.3005)."}, "notes": ["The bands, and so the gap, were made self-consistent with spin–orbit coupling, with no atom moved.", "The crystal has an inversion, which with time reversal keeps every level twofold, so no band's spins are split.", "The remaining notes are on the crystal's structure and ground state.", "The ground state's two gaps alone don't show whether spin–orbit coupling has inverted the bands.", "Without spin–orbit coupling, the gap in r²SCAN+rVV10 of a compound of Pb, Bi or Po can be far wider than the real one, as it is in PbTe and Bi₂Te₃.", "With spin–orbit coupling a gap in r²SCAN+rVV10 is usually too narrow, unless the bands are inverted, so it needn't be nearer the real one than the gap without."], "caution": "Some of these results are doubtful; see the notes after them.", "structure": {"cell": {"a": 5.356, "c": 27.536}, "sites": [["Na", "6c", 0, 0, 0.1379], ["Na", "6c", 0, 0, 0.4188], ["Ba", "3a", 0, 0, 0], ["Bi", "6c", 0, 0, 0.2551]], "relaxed_in": "r²SCAN+rVV10", "starting_structure": "a calculated one from the Alexandria database"}, "values": {"r²SCAN_gap_without_the_coupling_eV": 0.7, "r²SCAN_gap_with_the_coupling_eV": 0.23, "valence_top_at": "Γ", "conduction_bottom_at": "Γ", "valence_spin_splitting_meV": 0, "valence_spin_splitting_coefficient_α_eV_Å": 0, "conduction_spin_splitting_meV": 0, "conduction_spin_splitting_coefficient_α_eV_Å": 0}, "ground_state": {"method": "r²SCAN+rVV10", "program": "dft", "energy_above_hull_meV_per_atom": 13, "magnetic_order": "none"}, "notes_on_the_results": {"notes": ["In so narrow a gap the coupling may have inverted the bands, which this calculation doesn't check.", "Without the coupling, neither edge is a threefold level that lies clear of the other bands, so no split-off energy is given."]}, "run_times": {"this_property": ["r²SCAN single point, 2 runs (7 atoms): 5 s (49 k-points) and 9 s (196 k-points) on 4 vCPUs (Intel Xeon).", "r²SCAN single point with band energies, 3 runs (7 atoms, 108 k-points): from 7 s (bands at 14 k-points) to 17 s (bands at 68 k-points) on 4 vCPUs (Intel Xeon), summing to 32 s.", "r²SCAN+SOC single point with band energies (7 atoms, 64 k-points, with a search for the band edges over many further k-points): 13 s on 16 vCPUs (Intel Xeon).", "Together these used 6.5 vCPU-minutes."]}}